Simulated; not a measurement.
{"formula": "Bi5Nb3O15", "space_group": "Pnc2", "property": "surface energy and band edges", "of": {"face": "(4 1 1)", "terminations": ["O, with O at 0.16 Å and 2 O at 0.27 Å beneath it as cut", "2 O, with O at 0.18 Å beneath it as cut"]}, "method": {"name": "r²SCAN+rVV10 on a slab", "program": "dft"}, "notes": ["The slab's two sides differ, so its energy and stress are their means, and any pair of numbers is in the order of the terminations.", "The slab is bare and stoichiometric. A learned potential (PET-OMat) chose its cut.", "The values leave out spin–orbit coupling.", "The remaining notes are on the crystal's structure and ground state.", "The gap in r²SCAN+rVV10 is typically 20 to 30% too narrow, by our tests."], "caution": "Some of these results are doubtful; see the notes after them.", "values": {"mean_surface_energy_J_per_m2": null, "ionisation_energy_eV": null, "electron_affinity_eV": null}, "structure": {"cell": {"a": 21.428, "b": 5.459, "c": 5.53}, "sites": [["Bi", "2a", 0, 0, 0], ["Bi", "4c", 0.257, 0.0097, 0.0581], ["Bi", "4c", 0.3765, 0.5206, 0.0155], ["Nb", "2b", 0.5, 0, 0.0751], ["Nb", "4c", 0.1093, 0.0004, 0.5808], ["O", "2a", 0, 0, 0.6177], ["O", "4c", 0.0904, 0.771, 0.8681], ["O", "4c", 0.0885, 0.2445, 0.853], ["O", "4c", 0.1919, 0.0082, 0.5864], ["O", "4c", 0.3063, 0.7496, 0.3251], ["O", "4c", 0.3084, 0.2444, 0.3134], ["O", "4c", 0.4117, 0.5922, 0.6356], ["O", "4c", 0.4804, 0.2458, 0.3635]], "relaxed_in": "r²SCAN+rVV10", "starting_structure": "a calculated one from the Materials Project", "slab": {"atoms": 276, "thickness_A": 18.9, "surface_cell": {"a": 7.77, "b": 26.47, "gamma": 90.4}}}, "ground_state": {"method": "r²SCAN+rVV10", "program": "dft", "energy_above_hull_meV_per_atom": 14, "magnetic_order": "none"}, "notes_on_the_results": {"notes": ["As cut, the slab has an electric field inside, from a polar cut or from charge that passes between its sides, and it wasn't relaxed. Another termination of this face needn't have one. Such a field tilts a slab's levels, and makes its energy depend on its thickness. So its figures are unreliable, and none is given as a value.", "The cut breaks 5.8 Bi–O (2.19 to 2.67 Å) and 4.4 Nb–O (1.93 to 2.35 Å) bonds per nm², besides 3.9 Bi–O (2.79 to 2.98 Å) contacts, for the two new faces together."], "on_the_method": {"known_error": "None applies, since it gives no value."}}, "run_times": {"this_property": ["The learned potential PET-OMat, first guess at the structure, which DFT may not use (46 atoms): 10 s on 4 vCPUs (AMD EPYC).", "The learned potential PET-OMat, screening and relaxations of candidate slabs, 6 runs: from 11 s (at most 128 atoms) to 16 min (at most 200 atoms, 10 faces) on 16 vCPUs, summing to 38 min.", "r²SCAN+rVV10 single point, 19 runs: from 16 s (46 atoms, 20 k-points) to 11 min (138 atoms, 30 k-points, cell with vacuum) on 16 vCPUs (AMD EPYC), summing to 53 min.", "r²SCAN+rVV10 single point, 2 runs (276 atoms, 21 k-points, cell with vacuum): 28 to 32 min each on 32 vCPUs (Intel Xeon).", "r²SCAN+rVV10 relaxation in a fixed cell, 4 runs (cell with vacuum): from 63 s (92 atoms, 3 k-points, 9 steps) to 6.3 min (184 atoms, 6 k-points, 12 steps) on 16 vCPUs, summing to 12 min.", "r²SCAN+rVV10 single point with band energies, 4 runs: from 14 s (46 atoms, 18 k-points, bands at 1 k-point) to 7.4 min (184 atoms, 8 k-points, bands at 22 k-points, cell with vacuum) on 16 vCPUs (AMD EPYC), summing to 11 min.", "HSE06 single point with band energies (46 atoms, 18 k-points, bands at 2 k-points): 99 s on 32 vCPUs (Intel Xeon).", "HSE06 single point (92 atoms, 6 k-points, cell with vacuum): 42 min on 32 vCPUs (AMD EPYC).", "HSE06 single point (92 atoms, 3 k-points, cell with vacuum): 71 min on 16 vCPUs (AMD EPYC).", "Together these used 105 vCPU-hours.", "These runs were for 6 cuts of its faces together."]}}